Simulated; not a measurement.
{"formula": "Cs2MoS4", "space_group": "Pnma", "property": "dielectric response", "method": {"name": "r²SCAN perturbation theory for the field, and r²SCAN+rVV10 finite displacements for the vibrations, at 0 K", "program": "dft", "known_error": "In our tests against measurements, in r²SCAN, electronic permittivities under 5, in transition metals' compounds, were typically 10% off (4 crystals), and static ones under 20 were 4% off (85, mostly measured at room temperature)."}, "notes": ["The indices and the reflectance, at normal incidence, hold well below the gap and above the vibrations, and the polarisability is by Clausius and Mossotti's relation. A single permittivity is a mean over directions, and the single index and the reflectance follow from the mean electronic permittivity. The principal indices are listed lowest first, and the birefringence is their spread.", "Tensors have x along a and y in the plane of a and b, and a Born tensor is that of the atom at its site's listed position, with a row for each direction of the field. An element's sites are numbered in the structure's order.", "The listed frequencies are harmonic, at Γ and transverse, with each degenerate set given once. Stability away from Γ wasn't calculated.", "The remaining notes are on the crystal's structure and ground state.", "The gap in r²SCAN+rVV10 is typically 20 to 30% too narrow, by our tests."], "structure": {"cell": {"a": 10.013, "b": 7.2, "c": 12.705}, "sites": [["Cs", "4c", 0.0377, 0.25, 0.168], ["Cs", "4c", 0.3405, 0.25, 0.8962], ["Mo", "4c", 0.2507, 0.25, 0.5786], ["S", "4c", 0.209, 0.25, 0.4097], ["S", "4c", 0.467, 0.25, 0.6073], ["S", "8d", 0.1611, 0.0034, 0.6492]], "relaxed_in": "r²SCAN+rVV10", "starting_structure": "a measured one from the Crystallography Open Database"}, "values": {"static_permittivity": 6.54, "electronic_permittivity": 4.01, "ionic_permittivity": 2.53, "refractive_index": 2.0, "principal_refractive_indices": [1.979, 1.999, 2.026], "birefringence": 0.047, "reflectance_below_the_gap": 0.111, "electronic_polarisability_Å3_per_formula_unit": 27.4, "static_permittivity_tensor": [[6.27, 0, 0], [0, 6.79, 0], [0, 0, 6.54]], "electronic_permittivity_tensor": [[3.92, 0, 0], [0, 4.11, 0], [0, 0, 4.0]], "born_charges_e": [{"site": "Cs1", "mean": 1.42, "tensor": [[1.3, 0, 0.08], [0, 1.5, 0], [0.12, 0, 1.45]]}, {"site": "Cs2", "mean": 1.31, "tensor": [[1.44, 0, -0.02], [0, 1.24, 0], [0.01, 0, 1.25]]}, {"site": "Mo", "mean": 2.42, "tensor": [[2.42, 0, 0.07], [0, 2.56, 0], [0.08, 0, 2.28]]}, {"site": "S1", "mean": -1.28, "tensor": [[-0.59, 0, -0.47], [0, -0.57, 0], [-0.37, 0, -2.69]]}, {"site": "S2", "mean": -1.28, "tensor": [[-2.75, 0, -0.24], [0, -0.49, 0], [-0.32, 0, -0.6]]}, {"site": "S3", "mean": -1.29, "tensor": [[-0.91, -0.68, 0.4], [-0.78, -2.12, 0.8], [0.3, 0.72, -0.84]]}], "infrared_active_frequencies_cm-1": [34, 48, 50, 53, 54, 62, 66, 66, 73, 73, 85, 89, 93, 94, 95, 98, 176, 178, 179, 187, 188, 188, 194, 196, 465, 466, 480, 484, 486, 492, 509], "permittivity_that_each_adds": [0.04, 0.08, 0.07, 0.07, 0.09, 0.04, 0.02, 0.27, 0.08, 0.42, 0.43, 0.18, 0.01, 0.19, 0.01, 0.21, 0.0, 0.0, 0.0, 0.0, 0.0, 0.0, 0.0, 0.0, 0.03, 0.0, 0.09, 0.12, 0.05, 0.05, 0.0], "other_optical_frequencies_cm-1": [24, 31, 31, 36, 38, 41, 47, 48, 48, 49, 52, 54, 56, 66, 67, 68, 70, 71, 77, 79, 82, 83, 86, 87, 93, 93, 97, 99, 100, 176, 177, 178, 179, 179, 186, 188, 188, 189, 190, 194, 195, 465, 466, 481, 483, 486, 486, 487, 488, 497], "highest_polar_longitudinal_frequency_cm-1": 509}, "ground_state": {"method": "r²SCAN+rVV10", "program": "dft", "energy_above_hull_meV_per_atom": 0, "magnetic_order": "none"}, "notes_on_the_results": {"notes": ["Of the 2.53 that the ions add to the mean permittivity, 0.43 comes from the vibration at 85 cm⁻¹ (kinetic energy 51% S, 32% Cs and 17% Mo), 0.42 from that at 73 cm⁻¹ (47% S, 36% Cs and 17% Mo) and 0.27 from that at 66 cm⁻¹ (52% S and 44% Cs). The polar vibrations' mean frequency, weighted by what each adds and taken over inverse squares, is 78 cm⁻¹. That leaves out those under 48 cm⁻¹, which together add only 0.04.", "The lowest optical vibration's kinetic energy is 60% Cs, 28% S and 12% Mo, and the highest one's 67% S and 33% Mo.", "The structure's symmetry forbids piezoelectricity."]}, "run_times": {"this_property": ["r²SCAN+rVV10 finite-difference Γ-point phonons with their ground state (28 atoms, 24 k-points): 13 s on one H100 GPU.", "r²SCAN DFPT permittivity and Born charges with their ground state (28 atoms, 24 k-points, further k-points of its own for the field's response): 5.9 min on 4 vCPUs (Intel Xeon Platinum 8375C).", "Together these used 24 vCPU-minutes and 13 s of an H100."]}}